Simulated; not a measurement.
{"formula": "CaLa4Fe", "space_group": "P2_1/m", "property": "altermagnetism and spin splitting", "method": {"name": "r²SCAN", "program": "dft", "known_error": "Its classing of a given order agreed with a second analysis for all 137 antiferromagnets in our tests, so it is as sure as the calculated order and structure."}, "notes": ["These values belong to the calculated collinear order, which may well not be the real one, and another order would have others.", "The remaining notes are on the crystal's structure and ground state.", "r²SCAN puts the magnetic metals Cr, Fe and Co too low in energy beside many of their compounds, so one that has been made can seem unstable, most of all where that element is among its competing phases.", "r²SCAN can give a metal moments that are too large, or that the real one lacks, and can choose the wrong order."], "caution": "The crystal's structure or ground state is in some doubt; see the notes after the results.", "structure": {"cell": {"a": 6.097, "b": 7.259, "c": 9.691, "beta": 98.37}, "sites": [["Ca", "2e", 0.2213, 0.25, 0.4443], ["La", "2e", 0.1347, 0.25, 0.0522], ["La", "2e", 0.7721, 0.25, 0.7027], ["La", "4f", 0.3416, 0.5185, 0.7904], ["Fe", "2e", 0.6419, 0.25, 0.9615]], "relaxed_in": "r²SCAN", "starting_structure": "a calculated one from the Alexandria database"}, "values": {"is_altermagnet": false, "largest_spin_moment_within_a_sphere_μB": 2.42}, "ground_state": {"method": "r²SCAN", "program": "dft", "energy_above_hull_meV_per_atom": 164, "magnetic_order": "antiferromagnetic"}, "notes_on_the_results": {"notes": ["In the calculated order, spins are parallel out to 4.14 Å, and opposed in all of the Fe–Fe pairs at 5.64 Å and in all at 6.10 Å. The real crystal's pattern can be another.", "It isn't an altermagnet, since a translation takes one spin's atoms to the other's, which makes the two spins' bands the same at every k-point. None of the orders that were searched is one.", "The remaining notes are on the crystal's structure and ground state.", "Against the structure on which the magnetic orders were first compared, the lowest one's relaxation strains the crystal by up to 2.5% and shifts atoms by up to 0.18 Å."]}}